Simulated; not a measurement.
{"formula": "Y3SiO", "space_group": "Pnma", "property": "magnetic moments under pressure", "method": {"name": "r²SCAN, from cells of slightly less and more volume with the shape and atoms relaxed, at 0 K", "program": "dft", "known_error": "In our tests of r²SCAN on three strongly magnetic metals, the net moment's fall with pressure was within 12% of the measured one in two of them, but three times too small in YFe₂, and in 29 crystals whose d ln m/d ln V was 1 or more, another meta-GGA found no magnetic order in half, and typically differed by a factor of two in the rest."}, "notes": ["The remaining notes are on the crystal's structure and ground state.", "r²SCAN can give a metal moments that are too large, or that the real one lacks, and can choose the wrong order."], "caution": "The crystal's structure or ground state is in some doubt; see the notes after the results.", "structure": {"cell": {"a": 7.272, "b": 9.158, "c": 6.255}, "sites": [["Y", "4c", 0.0279, 0.25, 0.1126], ["Y", "8d", 0.1861, 0.0511, 0.671], ["Si", "4c", 0.389, 0.25, 0.9434], ["O", "4a", 0, 0, 0]], "relaxed_in": "r²SCAN", "starting_structure": "a calculated one from the Open Quantum Materials Database"}, "values": {"log_moment_slope_with_log_volume": 0.59, "hydrostatic_bulk_modulus_GPa": 87.8}, "ground_state": {"method": "r²SCAN", "program": "dft", "energy_above_hull_meV_per_atom": 76, "magnetic_order": "ferromagnetic", "kind_of_order_is_decided_in_this_method": false}, "notes_on_the_results": {"notes": ["With 2% less and more volume (steps of 0.02 in ln V), and the shape and atoms relaxed, in the same magnetic order, the pressure changes by +1.83 and −1.68 GPa, which is a bulk modulus of 87.8 GPa. Each 1% of volume changes a by 0.38%, b by 0.26% and c by 0.36%.", "The integral of the spin density's size, which is 0.28 μB per atom, changes by −1.26% when squeezed and by +1.10% when stretched, so d ln m/d ln V is 0.59. The net moment changes by −0.009 and +0.008 μB per formula unit.", "The remaining notes are on the crystal's structure and ground state.", "The magnetic order is undecided, since a rougher run with opposed spins, which are slight within the atomic spheres, ended near or below parallel spins and wasn't followed up."]}, "run_times": {"this_property": ["r²SCAN relaxation in a fixed cell, 6 runs (20 atoms, 240 k-points, spin-polarised): from 36 s (2 steps) to 3.6 min (3 steps) on 16 vCPUs, summing to 14 min."]}}